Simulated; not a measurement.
{"formula": "La2Ni4CuAs3", "space_group": "P-4m2", "property": "plasma frequency and Fermi velocity", "method": {"name": "r²SCAN", "program": "The DFT code and BoltzTraP2 26.3.1", "known_error": "In our tests on 28 metals, its plasma frequencies missed the measured ones by 13% in the median and were mostly too high, most of all in the magnets Fe and FeSn, at 1.7 and 2.6 times the measured."}, "notes": ["BoltzTraP2 interpolated the bands from 312 irreducible k-points. The sums over the Fermi surface are at 300 K, without spin–orbit coupling. The plasma frequency is Drude's, unscreened. All electrons are taken to have one mean free path λ, which isn't calculated. Correlations that make electrons heavier are left out."], "values": {"plasma_frequency_eV": 3.16, "rms_fermi_velocity_1e5_m_per_s": 3.7, "resistivity_times_mean_free_path_1e-16_ohm_m2": 19.4, "lowest_plasma_frequency_eV": 1.77, "highest_plasma_frequency_eV": 3.66, "resistivity_times_mean_free_path_along_best_axis_1e-16_ohm_m2": 14.5, "resistivity_times_mean_free_path_along_worst_axis_1e-16_ohm_m2": 57.6}, "structure": {"cell": {"a": 4.175, "c": 9.525}, "sites": [["La", "2g", 0, 0.5, 0.248], ["Ni", "1a", 0, 0, 0], ["Ni", "1b", 0.5, 0.5, 0], ["Ni", "2g", 0, 0.5, 0.6189], ["Cu", "1c", 0.5, 0.5, 0.5], ["As", "1d", 0, 0, 0.5], ["As", "2g", 0, 0.5, 0.8704]], "relaxed_in": "r²SCAN", "starting_structure": "a calculated one from the Alexandria database"}, "ground_state": {"method": "r²SCAN", "program": "dft", "energy_above_hull_meV_per_atom": 29, "magnetic_order": "none"}, "notes_on_the_results": {"notes": ["The plasma frequency is 3.66 eV in the ab plane and 1.77 along c, with a root mean square of 3.16. On their own k-mesh, these sums have 0.46 states per eV and atom at the Fermi level.", "The resistivity times λ is 14.5 × 10⁻¹⁶ Ω m² in the ab plane and 57.6 along c, with a harmonic mean of 19.4."]}, "run_times": {"this_property": ["r²SCAN single point with band energies (10 atoms, 256 k-points, bands at 56 k-points): 29 s on 4 vCPUs (AMD EPYC).", "r²SCAN single point with band energies, 4 runs (10 atoms, 256 k-points): from 16 s (bands at 126 k-points) to 34 s (bands at 320 k-points) on 16 vCPUs (AMD EPYC), summing to 95 s.", "BoltzTraP2, band interpolation and Boltzmann transport, 3 runs (10 atoms, 6 bands): from 3 s (312 irreducible k-points) to 4 s (126 irreducible k-points) on 4 vCPUs (AMD EPYC), summing to 11 s.", "Together these used 28 vCPU-minutes."]}}